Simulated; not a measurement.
{"formula": "Sn", "space_group": "P6/mmm", "property": "band gap", "method": {"name": "HSE06, without phonons or spin–orbit coupling", "program": "dft", "known_error": "In our tests HSE06 closed several narrow gaps, of up to 0.3 eV, and an optical one of 0.75 eV. A zero can also be false where the real crystal has a lower symmetry."}, "notes": ["The remaining notes are on the crystal's structure and ground state.", "r²SCAN puts grey tin, the reference for Sn, about 0.1 eV per atom too far below white tin, the metal (against the real difference in Mehl et al., arXiv:2010.07168). So a metal's formation energy can be about 0.1 eV too high for each Sn atom, as our fit to measured intermetallics also finds, with a wide scatter. That changes its energy above the hull only where elemental Sn is a competing phase."], "caution": "The crystal's structure or ground state is in some doubt; see the notes after the results.", "values": {"band_gap_eV": 0.0, "band_gap_with_spin_orbit_eV": null}, "measured": ["Measured on Sn (α (gray tin)): band gap 0.0 eV.", "Measured on Sn (α): band gap 0.0 eV (300 K, direct).", "Measured on Sn (Fd-3m): band gap 0 eV (at an unstated temperature)."], "structure": {"cell": {"a": 3.241, "c": 3.025}, "sites": [["Sn", "1a", 0, 0, 0]], "relaxed_in": "r²SCAN", "starting_structure": "a calculated one from the Open Quantum Materials Database"}, "ground_state": {"method": "r²SCAN", "program": "dft", "energy_above_hull_meV_per_atom": 136, "band_gap_eV": 0.0, "band_gap_with_spin_orbit_eV": 0.0, "magnetic_order": "none"}, "notes_on_the_results": {"notes": ["HSE06 with spin–orbit coupling wasn't run, since so plain a metal would have no gap with it either.", "The remaining notes are on the crystal's structure and ground state.", "The crystal's relaxation began in space group Cmcm with 2 atoms in the primitive cell, and ended within 0.03 Å of the higher symmetry of space group P6/mmm.", "Another structure of this formula, a measured one (COD 9008568) in space group Fd-3m, lies 135 meV per atom below the crystal."]}, "run_times": {"this_property": ["HSE06 single point with band energies (1 atom, 9×9×9 k-mesh, bands at 4 k-points): 8 s on 16 vCPUs (AMD EPYC)."]}}